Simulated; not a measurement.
{"formula": "FePt4Au", "space_group": "P4/mmm", "property": "orbital make-up of the electronic states", "method": {"name": "r²SCAN, with Löwdin's projections of the states", "program": "our DFT code", "known_error": "In our tests on 61 crystals, our DFT code and VASP agreed within 0.05 eV on a centre and 1 point on a share nine times in ten, but another choice of orbitals often changes a share by 10 to 60% of itself, and typically moves a centre by 0.1 eV, or by 0.3 for an early metal's d and 0.7 for a metal's p."}, "notes": ["Our DFT code projects the states on free atoms' orbitals, made orthogonal by Löwdin's method, and our own script averages over energy, so counts and shares are approximate.", "A shell's centre is the mean energy of the middle 80% of its filled states, over all its element's atoms, and its marks are the means around their 10% and 90% points. Its count includes its share of the bonds, so a formally empty shell has one too.", "Energies are from the Fermi level, and states are counted down to −12 eV. A shell may have gaps between its marks, so its centre is a mean and needn't be a level. Weight in a distant band can pull a mark far out, and the centre too.", "Densities of states are of both spins, and are converged to about 5%, except beside narrow peaks and in dips. Those at the Fermi level are averaged over about 0.1 eV, so beside a steep edge they take in its tail.", "The rest of the states lies in shells that aren't named, such as most elements' outer s, or in no orbital, as between the atoms. Most metals' empty p shells aren't projected on, so their neighbours' counts and shares take in part of that weight.", "These states are calculated without spin–orbit coupling, which would split Au 5d and Pt 5d.", "The remaining notes are on the crystal's structure and ground state.", "r²SCAN puts the magnetic metals Cr, Fe and Co too low in energy beside many of their compounds, so one that has been made can seem unstable, most of all where that element is among its competing phases.", "r²SCAN can give a metal moments that are too large, or that the real one lacks, and can choose the wrong order."], "caution": "The crystal's structure or ground state is in some doubt; see the notes after the results.", "values": {"filled_shells": {"Fe 3d": {"electrons_per_atom": 6.5, "centre_eV": -3.58, "lower_mark_eV": -5.8, "upper_mark_eV": -0.9}, "Pt 5d": {"electrons_per_atom": 9.0, "centre_eV": -3.18, "lower_mark_eV": -5.9, "upper_mark_eV": -0.7}, "Au 5d": {"electrons_per_atom": 9.7, "centre_eV": -4.32, "lower_mark_eV": -6.4, "upper_mark_eV": -1.6}}, "states_at_the_fermi_level_per_eV_per_atom": 0.6, "mean_states_per_eV_per_atom_in_ranges_from_the_fermi_level": {"−1.5 to 0 eV": 1.23, "−0.3 to 0 eV": 0.94, "0 to 0.3 eV": 0.57, "0 to 1.5 eV": 0.59}, "shares_at_the_fermi_level_percent": {"Pt 5d": 58, "Fe 3d": 22, "Au 5d": 5, "the rest": 15}, "states_at_the_fermi_level_per_eV_per_atom_of_its_element": {"Fe 3d": 0.78, "Pt 5d": 0.52, "Au 5d": 0.16}}, "structure": {"cell": {"a": 2.764, "c": 11.933}, "sites": [["Fe", "1a", 0, 0, 0], ["Pt", "2g", 0, 0, 0.3221], ["Pt", "2h", 0.5, 0.5, 0.1504], ["Au", "1d", 0.5, 0.5, 0.5]], "relaxed_in": "r²SCAN", "starting_structure": "a calculated one from the Alexandria database"}, "ground_state": {"method": "r²SCAN", "program": "our DFT code", "energy_above_hull_meV_per_atom": 85, "magnetic_order": "ferromagnetic", "kind_of_order_is_decided_in_this_method": false}, "notes_on_the_results": {"notes": ["Within 1.5 eV of the Fermi level the density of states, per eV and atom and averaged over about 0.1 eV, is highest (1.50) at −0.60 eV. Within 1.5 eV of the Fermi level it is lowest (0.51) at +0.55 eV.", "The remaining notes are on the crystal's structure and ground state.", "The magnetic order is undecided, since the lowest states are too close to rank with confidence."]}, "run_times": {"this_property": ["Our DFT code, r²SCAN single point with density of states (6 atoms, 507 k-points, 3,456-point k-mesh for the density of states, spin-polarised): 41 s on 16 vCPUs (Intel Xeon)."]}}